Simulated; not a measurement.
{"formula": "Sr2Ti3O8", "space_group": "C2/m", "property": "core-level binding energy in X-ray photoemission", "of": {"line": "Sr 3d5/2"}, "method": {"name": "HSE06 without the valence electrons' spin–orbit coupling, with a core electron taken out of one atom in a supercell of 78 atoms, and the valence electrons relaxed (ΔSCF)", "program": "dft", "known_error": "In our tests without moments, this calculation in HSE06 put 15 measured lines of elements past Ti too low by 0.4 to 2.8 eV, so only differences between one element's crystals should be set against measurements."}, "notes": ["The hole leaves the supercell charged. The DFT code adds 0.47 eV for its periodic images, with the electrons' permittivity of 3.6 to 4.8 that it gives in r²SCAN.", "Counted from the valence band's top, an energy tells as much of that top as of the atom's charge, and a spectrum that is counted from the Fermi level would lie higher.", "The energies are the calculation's own, with no measured line to set their scale. In the supercell, the DFT code's search for a lower state of the electrons was off. Satellites, vibrations and surfaces are left out.", "The remaining notes are on the crystal's structure and ground state.", "In a wide-gap oxide of Ti, V, Nb, Ta, Mo or W, the gap in r²SCAN is typically 0 to 15% below the measured edge of absorption, by our tests."], "values": {"binding_energy_from_the_valence_band_top_eV": 128.88, "counted_from": "the valence band's top"}, "structure": {"cell": {"a": 11.724, "b": 6.137, "c": 5.12, "beta": 110.07}, "sites": [["Sr", "4i", 0.2758, 0, 0.832], ["Ti", "2a", 0, 0, 0], ["Ti", "4h", 0, 0.2652, 0.5], ["O", "4i", 0.0947, 0, 0.3994], ["O", "4i", 0.3988, 0, 0.5316], ["O", "8j", 0.0961, 0.2176, 0.8861]], "relaxed_in": "r²SCAN", "starting_structure": "a calculated one, made by putting other elements into a structure from the Materials Project or the Crystallography Open Database and relaxing it with the learned potential PET-OMat"}, "ground_state": {"method": "r²SCAN", "program": "dft", "energy_above_hull_meV_per_atom": 46, "magnetic_order": "none"}, "notes_on_the_results": {"notes": ["The same calculation in plain r²SCAN gives 130.94 eV. Part of that difference is the core's own, and alike in all of the element's crystals.", "The energies include +0.06 eV, by which a finer search of the k-points moves their zero in the ground state's own functional."]}, "run_times": {"this_property": ["HSE06 single point (13 atoms, 30 k-points): 9 s on 16 vCPUs (AMD EPYC).", "r²SCAN DFPT permittivity and Born charges with their ground state (13 atoms, 60 k-points, further k-points of its own for the field's response): 15 s on 16 vCPUs (AMD EPYC).", "pydefect, image-charge correction: 2 s on 4 vCPUs (AMD EPYC).", "HSE06 ΔSCF core-level binding energy from a ground state and a spin-polarised core-hole run (78 atoms, 5 k-points): 19 min on 32 vCPUs (AMD EPYC).", "r²SCAN single point (13 atoms, 30 k-points): 7 s on 4 vCPUs (AMD EPYC).", "r²SCAN ΔSCF core-level binding energy from a ground state and a spin-polarised core-hole run (78 atoms, 5 k-points): 1.7 min on 16 vCPUs (AMD EPYC).", "Together these used 11 vCPU-hours."]}}